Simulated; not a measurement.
{"formula": "Na2AgAs", "space_group": "Cmcm", "property": "spin–orbit splittings at the band edges", "method": {"name": "r²SCAN with spin–orbit coupling", "program": "dft", "known_error": "In our tests on 11 semiconductors with no atom heavier than tellurium, r²SCAN's split-off energies were typically 5% under the measured ones (in Carrier and Wei, arXiv:cond-mat/0403409), while its gaps are usually too narrow, and its spin splittings have had only one test against measurement (Sakano et al., arXiv:1205.3005)."}, "notes": ["The bands, and so the gap, were made self-consistent with spin–orbit coupling, with no atom moved.", "The crystal has an inversion, which with time reversal keeps every level twofold, so no band's spins are split.", "Coordinates of k are in the reciprocal axes of the conventional cell.", "The remaining notes are on the crystal's structure and ground state.", "A measured crystal that otherwise matches it is reported with a distortion to a lower symmetry, which the calculated one lacks."], "values": {"r²SCAN_gap_without_the_coupling_eV": 1.03, "r²SCAN_gap_with_the_coupling_eV": 1.01, "valence_top_at": "zone-boundary point k = (1, 0, 0)", "conduction_bottom_at": "Γ", "valence_spin_splitting_meV": 0, "valence_spin_splitting_coefficient_α_eV_Å": 0, "conduction_spin_splitting_meV": 0, "conduction_spin_splitting_coefficient_α_eV_Å": 0}, "structure": {"cell": {"a": 8.776, "b": 7.395, "c": 5.595}, "sites": [["Na", "8g", 0.1765, 0.355, 0.25], ["Ag", "4a", 0, 0, 0], ["As", "4c", 0, 0.7135, 0.25]], "relaxed_in": "r²SCAN", "starting_structure": "a measured one from the Crystallography Open Database"}, "ground_state": {"method": "r²SCAN", "program": "dft", "energy_above_hull_meV_per_atom": 0, "magnetic_order": "none"}, "notes_on_the_results": {"notes": ["Without the coupling, neither edge is a threefold level that lies clear of the other bands, so no split-off energy is given.", "The remaining notes are on the crystal's structure and ground state.", "The crystal's relaxation began in space group C222_1 with 8 atoms in the primitive cell, and ended within 0.03 Å of the higher symmetry of space group Cmcm.", "At its size, the gap in r²SCAN is typically 20 to 40% too narrow, by our tests, and can be under half the real one."]}, "run_times": {"this_property": ["r²SCAN+SOC single point with band energies (8 atoms, 48 k-points, with a search for the band edges over many further k-points): 11 s on 16 vCPUs (AMD EPYC)."]}}